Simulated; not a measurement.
{"material": "amorphous Al₀.₉Hf₀.₁O₁.₁₃N₀.₂₈ on Si", "family": "amorphous insulators on silicon, germanium and other cubic channels", "design": {"channel": "Si", "host": "Al", "guest": "Hf", "share": 0.1, "nitrogen": 0.2}, "what": "one periodic stack of amorphous Al₀.₉Hf₀.₁O₁.₁₃N₀.₂₈ and Si(001), with two interfaces", "formula": "Al51Hf6N19O76Si88", "method": "A stack is periodic, with two abrupt interfaces on Si(001), and has no native oxide, interlayer, hydrogen or fixed charge. The insulator has just enough extra anions to take the electrons of the faces' cut bonds. The insulator was melted and quenched between the faces by the learned potential PET-MAD, with every mass set to 25 u, under restraints that keep the channel whole, its back bonds free of anions, the anions apart and the film unpolarised. Then r²SCAN relaxed it for up to about eight steps at one k-point, with the channel's inner planes held, and lined up the two sides by the potentials at their atoms. The insulator's edges are medians over 6 cells of the glass alone, which PET-MAD quenched and r²SCAN relaxed. They are from PBE0 with 1/ε∞ of exact exchange, in one snapshot of PET-MAD's zero-point and 300 K vibrations. The channel's edges are HSE06's at r²SCAN's lattice, with the valence edge raised as spin–orbit coupling raises r²SCAN's. The code is our DFT code, but for the channel's lattice and spin–orbit shift and the glass's ε∞, which are VASP's.", "check_against_measurements": {"summary": "This method failed its check, against internal photoemission from one group on 12 channels and photoemission from seven groups on silicon. Between channels, a change in the insulator's conduction edge over the channel's valence edge was 0.68 eV off (root mean square), where 0.5 was allowed and predicting no change gives 0.70. A change of insulator was 0.69 eV off for electrons, against 0.64, and 0.87 for holes, against 0.92. Without silica, both were about twice as far off as predicting no change. Against internal photoemission, the conduction edges of insulators other than silica lay 0.5 eV too low on silicon, on average, and 0.5 eV too high on germanium. Barriers for holes were 0.7 eV too high on average, and Al₂O₃'s and HfO₂'s on silicon 0.9 to 2.3 eV too high. Nine of the alloy channels weren't compared, SiGe among them. The channel's gap, which the barrier for electrons subtracts, is unchecked, as are the density, the permittivity and the bonds.", "properties": {}}, "caveats": ["The potential feels no long-range field, and it sets where the ions near the interface end up, and so the interface's dipole. Melting eight pairs again in r²SCAN moved their mean barriers by up to 0.7 eV, and the standard errors leave that out.", "A stack has a gap if r²SCAN gives it over 0.3 eV at its one k-point. The others are averaged in, and the mean is unsound if they are the majority.", "By our own rule, a cell is partly crystallised if its cations' strongest Bragg peak is over half a perfect crystal's. Glassy ones have 0.15 to 0.4 of it, and some lie between.", "The hybrid's gaps of these glasses can miss those of real films by about 2 eV either way. Silica's is 9.9 eV against a measured 8.9 (Afanas'ev and Stesmans, 2000)."], "why_null": "On silicon, melts by this potential put the conduction edges of Al₂O₃, AlN and ZrO₂ 0.9 to 1.7 eV below those from internal photoemission, so such melts' barriers are left null where the cations are mostly Al or mostly Zr.", "against_photoemission": "This very pair wasn't compared. In the check's Al₂O₃ on Si, the insulator's conduction edge over the channel's valence edge is 1.37 eV below the median of 4 series of measurements (whose values span 0.6 eV), and the barrier for holes is 1.87 eV above the median of 6 series of measurements (whose values span 1.0 eV). Nitrogen moves the valence edge, and this design may miss by another amount.", "this_stack": {"electron_barrier_ev": null, "hole_barrier_ev": null, "r2scan_gap_at_one_k_point_ev": 1.217}, "mean_of_all_stacks": {"electron_barrier_ev": null, "hole_barrier_ev": null, "percent_with_a_gap": 100.0}, "partly_crystallised": false, "strongest_bragg_peak_of_the_cations": 0.344, "mean_atom_of_the_channel_faces": {"bonds_to_insulator_anions": 2.0, "bonds_to_insulator_cations": 0.0, "bonds_along_the_face": 0.0, "share_with_under_four_bonds": 0.0}, "largest_force_left_ev_angstrom": 0.056, "quench_ps": 13.8, "structure_from_learned_potential": {"lattice_angstrom": [[10.88, 0.0, 0.0], [0.0, 10.88, 0.0], [0.0, 0.0, 30.887]], "sites_fractional": [["Si", 0.9704, 0.9782, 0.4504], ["Si", 0.2679, 0.2751, 0.4455], ["Si", 0.9646, 0.4931, 0.4493], ["Si", 0.2731, 0.7601, 0.434], ["Si", 0.4726, 0.9751, 0.4326], ["Si", 0.7756, 0.2667, 0.4354], ["Si", 0.4564, 0.4756, 0.4506], ["Si", 0.746, 0.7882, 0.4365], ["Si", 0.1229, 0.3884, 0.4028], ["Si", 0.3646, 0.1315, 0.3969], ["Si", 0.1178, 0.8778, 0.4014], ["Si", 0.3717, 0.6095, 0.3941], ["Si", 0.6135, 0.3777, 0.4029], ["Si", 0.8849, 0.12, 0.3967], ["Si", 0.619, 0.8847, 0.3878], ["Si", 0.8645, 0.6315, 0.4012], ["Si", 0.0083, 0.2537, 0.3549], ["Si", 0.2417, 0.0014, 0.3539], ["Si", 0.9971, 0.7497, 0.3553], ["Si", 0.2428, 0.4944, 0.3515], ["Si", 0.4996, 0.2498, 0.3542], ["Si", 0.7564, 0.0059, 0.3502], ["Si", 0.4976, 0.7416, 0.351], ["Si", 0.7433, 0.501, 0.3557], ["Si", 0.125, 0.125, 0.3082], ["Si", 0.375, 0.375, 0.3082], ["Si", 0.125, 0.625, 0.3082], ["Si", 0.375, 0.875, 0.3082], ["Si", 0.625, 0.125, 0.3082], ["Si", 0.875, 0.375, 0.3082], ["Si", 0.625, 0.625, 0.3082], ["Si", 0.875, 0.875, 0.3082], ["Si", 0.0, 0.0, 0.2642], ["Si", 0.25, 0.25, 0.2642], ["Si", 0.0, 0.5, 0.2642], ["Si", 0.25, 0.75, 0.2642], ["Si", 0.5, 0.0, 0.2642], ["Si", 0.75, 0.25, 0.2642], ["Si", 0.5, 0.5, 0.2642], ["Si", 0.75, 0.75, 0.2642], ["Si", 0.125, 0.375, 0.2201], ["Si", 0.375, 0.125, 0.2201], ["Si", 0.125, 0.875, 0.2201], ["Si", 0.375, 0.625, 0.2201], ["Si", 0.625, 0.375, 0.2201], ["Si", 0.875, 0.125, 0.2201], ["Si", 0.625, 0.875, 0.2201], ["Si", 0.875, 0.625, 0.2201], ["Si", 0.0, 0.25, 0.1761], ["Si", 0.25, 0.0, 0.1761], ["Si", 0.0, 0.75, 0.1761], ["Si", 0.25, 0.5, 0.1761], ["Si", 0.5, 0.25, 0.1761], ["Si", 0.75, 0.0, 0.1761], ["Si", 0.5, 0.75, 0.1761], ["Si", 0.75, 0.5, 0.1761], ["Si", 0.125, 0.125, 0.1321], ["Si", 0.375, 0.375, 0.1321], ["Si", 0.125, 0.625, 0.1321], ["Si", 0.375, 0.875, 0.1321], ["Si", 0.625, 0.125, 0.1321], ["Si", 0.875, 0.375, 0.1321], ["Si", 0.625, 0.625, 0.1321], ["Si", 0.875, 0.875, 0.1321], ["Si", 0.006, 0.9958, 0.0885], ["Si", 0.2411, 0.2579, 0.0896], ["Si", 0.9965, 0.4969, 0.0825], ["Si", 0.2456, 0.7507, 0.0885], ["Si", 0.5004, 0.002, 0.09], ["Si", 0.7526, 0.2523, 0.0851], ["Si", 0.4971, 0.5066, 0.087], ["Si", 0.7511, 0.7398, 0.0847], ["Si", 0.1247, 0.3676, 0.0377], ["Si", 0.3698, 0.1313, 0.0513], ["Si", 0.124, 0.8675, 0.0414], ["Si", 0.3696, 0.6362, 0.0424], ["Si", 0.6109, 0.3736, 0.0419], ["Si", 0.8977, 0.129, 0.0437], ["Si", 0.6194, 0.8754, 0.0455], ["Si", 0.8688, 0.6113, 0.0329], ["Si", 0.0568, 0.1982, 0.989], ["Si", 0.2553, 0.0093, 0.0058], ["Si", 0.9788, 0.7704, 0.9922], ["Si", 0.2737, 0.4827, 0.9992], ["Si", 0.4619, 0.2602, 0.0005], ["Si", 0.7783, 0.9803, 0.0113], ["Si", 0.4588, 0.8008, 0.9993], ["Si", 0.7204, 0.4799, 0.9875], ["O", 0.541, 0.2249, 0.5359], ["O", 0.0227, 0.221, 0.8209], ["Hf", 0.4804, 0.9844, 0.8371], ["N", 0.3708, 0.3621, 0.477], ["Al", 0.7499, 0.8613, 0.5255], ["Al", 0.0614, 0.3476, 0.7896], ["Al", 0.1221, 0.1592, 0.5265], ["Al", 0.5622, 0.1217, 0.7365], ["O", 0.3557, 0.721, 0.7169], ["O", 0.7271, 0.7991, 0.9192], ["O", 0.1956, 0.052, 0.7244], ["O", 0.3162, 0.6277, 0.8031], ["N", 0.5691, 0.4978, 0.6756], ["O", 0.8692, 0.9349, 0.8817], ["O", 0.3082, 0.5572, 0.6402], ["Al", 0.2068, 0.1221, 0.91], ["N", 0.1785, 0.1055, 0.9709], ["Al", 0.548, 0.4429, 0.8263], ["O", 0.8458, 0.8845, 0.4615], ["O", 0.1385, 0.7262, 0.6588], ["O", 0.8164, 0.4179, 0.651], ["Al", 0.7395, 0.2426, 0.8551], ["O", 0.2944, 0.4727, 0.7247], ["O", 0.8864, 0.7866, 0.5464], ["Al", 0.6265, 0.1165, 0.508], ["O", 0.9618, 0.9439, 0.6012], ["O", 0.6042, 0.3067, 0.8419], ["O", 0.0937, 0.5176, 0.7693], ["Al", 0.1572, 0.6037, 0.8118], ["O", 0.2679, 0.5623, 0.5573], ["O", 0.8743, 0.371, 0.4492], ["O", 0.0699, 0.3169, 0.7294], ["N", 0.3441, 0.9037, 0.7968], ["O", 0.6648, 0.5579, 0.9471], ["Al", 0.9245, 0.4145, 0.5447], ["O", 0.4895, 0.7448, 0.9531], ["Al", 0.6078, 0.6923, 0.9222], ["Al", 0.7264, 0.5533, 0.6738], ["Al", 0.3332, 0.0963, 0.7046], ["N", 0.0115, 0.752, 0.9387], ["N", 0.8858, 0.1661, 0.6714], ["O", 0.3788, 0.9345, 0.9791], ["O", 0.884, 0.93, 0.7937], ["O", 0.0973, 0.0191, 0.8865], ["Al", 0.7993, 0.0211, 0.692], ["Al", 0.733, 0.9957, 0.793], ["Al", 0.2533, 0.7097, 0.5303], ["N", 0.7385, 0.0346, 0.544], ["O", 0.4942, 0.5774, 0.4901], ["Al", 0.4026, 0.5926, 0.7532], ["O", 0.3747, 0.3773, 0.9858], ["Al", 0.3548, 0.3508, 0.7585], ["Hf", 0.9674, 0.059, 0.8388], ["Al", 0.4527, 0.0314, 0.9327], ["O", 0.5136, 0.9777, 0.5968], ["Hf", 0.2123, 0.8892, 0.8595], ["N", 0.403, 0.8413, 0.4486], ["Al", 0.0352, 0.2602, 0.6768], ["O", 0.1085, 0.1492, 0.6411], ["O", 0.7432, 0.152, 0.9016], ["O", 0.1045, 0.4052, 0.653], ["Al", 0.6595, 0.0541, 0.5993], ["Al", 0.494, 0.751, 0.4879], ["Al", 0.6123, 0.7127, 0.818], ["O", 0.1059, 0.8186, 0.7447], ["Al", 0.4492, 0.9648, 0.6495], ["O", 0.085, 0.7407, 0.8282], ["N", 0.4941, 0.4457, 0.7694], ["O", 0.2593, 0.2425, 0.5625], ["O", 0.5239, 0.6974, 0.8679], ["Al", 0.9923, 0.8123, 0.7884], ["O", 0.7689, 0.3825, 0.5544], ["Hf", 0.8089, 0.8246, 0.6149], ["Al", 0.9016, 0.54, 0.7524], ["Al", 0.2001, 0.9424, 0.7639], ["O", 0.7627, 0.3401, 0.9628], ["O", 0.1054, 0.9648, 0.8087], ["O", 0.1555, 0.5037, 0.8577], ["O", 0.7544, 0.5041, 0.7294], ["N", 0.8401, 0.6708, 0.6528], ["Al", 0.5007, 0.8021, 0.5877], ["O", 0.6636, 0.2182, 0.6145], ["O", 0.9045, 0.4437, 0.7986], ["O", 0.9371, 0.9254, 0.6845], ["O", 0.1891, 0.1895, 0.4777], ["N", 0.4138, 0.7559, 0.5388], ["O", 0.6402, 0.8754, 0.8182], ["O", 0.6609, 0.7767, 0.4837], ["Al", 0.8813, 0.7764, 0.901], ["Al", 0.4442, 0.5783, 0.5517], ["Al", 0.3951, 0.3115, 0.5373], ["O", 0.4077, 0.2168, 0.7316], ["Al", 0.2676, 0.3783, 0.8562], ["O", 0.5187, 0.6396, 0.6001], ["O", 0.5439, 0.0262, 0.475], ["O", 0.6475, 0.2584, 0.7098], ["Al", 0.6777, 0.1955, 0.951], ["O", 0.3428, 0.0943, 0.6457], ["O", 0.8317, 0.3692, 0.8755], ["Al", 0.0428, 0.9204, 0.5517], ["O", 0.8878, 0.6428, 0.8683], ["O", 0.6763, 0.5594, 0.8267], ["Al", 0.2988, 0.7104, 0.6633], ["N", 0.9705, 0.5323, 0.5021], ["O", 0.9797, 0.4829, 0.9374], ["O", 0.9873, 0.2286, 0.9436], ["N", 0.0112, 0.5304, 0.587], ["N", 0.72, 0.964, 0.6443], ["Al", 0.9848, 0.0428, 0.6453], ["O", 0.5539, 0.0907, 0.7938], ["O", 0.5716, 0.9785, 0.8973], ["O", 0.8729, 0.8776, 0.9934], ["N", 0.339, 0.0157, 0.8872], ["O", 0.4095, 0.4713, 0.8595], ["O", 0.3886, 0.8197, 0.6349], ["Al", 0.9919, 0.6543, 0.5427], ["O", 0.7095, 0.0302, 0.7376], ["Al", 0.1796, 0.5117, 0.6051], ["O", 0.1618, 0.0348, 0.5647], ["O", 0.2198, 0.689, 0.476], ["O", 0.906, 0.7022, 0.7571], ["O", 0.7253, 0.0392, 0.966], ["Al", 0.1354, 0.4646, 0.7132], ["O", 0.2376, 0.2671, 0.8924], ["Al", 0.2351, 0.1298, 0.6047], ["O", 0.2631, 0.7232, 0.885], ["O", 0.7918, 0.1247, 0.8212], ["O", 0.2419, 0.3374, 0.8001], ["Al", 0.9435, 0.5206, 0.642], ["Al", 0.3743, 0.6328, 0.8592], ["Al", 0.8985, 0.3524, 0.9277], ["O", 0.1131, 0.7718, 0.5482], ["O", 0.2268, 0.5508, 0.9557], ["O", 0.5258, 0.7123, 0.7692], ["Al", 0.732, 0.9742, 0.9105], ["N", 0.5123, 0.1766, 0.9574], ["N", 0.4767, 0.4195, 0.5759], ["Al", 0.437, 0.8411, 0.7473], ["Al", 0.4694, 0.5108, 0.6304], ["Al", 0.8686, 0.1343, 0.5222], ["O", 0.6669, 0.8054, 0.5723], ["Hf", 0.0975, 0.5973, 0.9152], ["Al", 0.7501, 0.2684, 0.6619], ["N", 0.9963, 0.0273, 0.5037], ["O", 0.98, 0.2503, 0.5392], ["Hf", 0.9972, 0.7499, 0.6969], ["N", 0.465, 0.9821, 0.7099], ["Al", 0.8291, 0.5093, 0.8449], ["Al", 0.6086, 0.417, 0.7262], ["O", 0.9946, 0.5497, 0.6997], ["O", 0.7549, 0.1938, 0.483], ["Al", 0.6265, 0.3309, 0.5719]]}, "structure_after_r2scan": {"lattice_angstrom": [[10.88, 0.0, 0.0], [0.0, 10.88, 0.0], [0.0, 0.0, 30.887]], "sites_fractional": [["Si", 0.9731, 0.9799, 0.4499], ["Si", 0.2731, 0.2747, 0.445], ["Si", 0.9697, 0.4934, 0.449], ["Si", 0.2752, 0.76, 0.4337], ["Si", 0.4774, 0.9749, 0.433], ["Si", 0.7802, 0.2689, 0.435], ["Si", 0.4622, 0.4758, 0.4498], ["Si", 0.7502, 0.7886, 0.436], ["Si", 0.1266, 0.3892, 0.4034], ["Si", 0.3681, 0.1309, 0.3974], ["Si", 0.1203, 0.8786, 0.4012], ["Si", 0.3735, 0.6097, 0.3939], ["Si", 0.6167, 0.3779, 0.403], ["Si", 0.8865, 0.1213, 0.3963], ["Si", 0.6216, 0.8851, 0.3877], ["Si", 0.8677, 0.6308, 0.4013], ["Si", 0.0103, 0.2554, 0.3546], ["Si", 0.2442, 0.0026, 0.3537], ["Si", 0.9983, 0.7509, 0.3549], ["Si", 0.2443, 0.495, 0.3512], ["Si", 0.5009, 0.2502, 0.354], ["Si", 0.7578, 0.0065, 0.3499], ["Si", 0.4989, 0.7423, 0.3509], ["Si", 0.7452, 0.5013, 0.3553], ["Si", 0.125, 0.125, 0.3082], ["Si", 0.375, 0.375, 0.3082], ["Si", 0.125, 0.625, 0.3082], ["Si", 0.375, 0.875, 0.3082], ["Si", 0.625, 0.125, 0.3082], ["Si", 0.875, 0.375, 0.3082], ["Si", 0.625, 0.625, 0.3082], ["Si", 0.875, 0.875, 0.3082], ["Si", 0.0, 0.0, 0.2642], ["Si", 0.25, 0.25, 0.2642], ["Si", 0.0, 0.5, 0.2642], ["Si", 0.25, 0.75, 0.2642], ["Si", 0.5, 0.0, 0.2642], ["Si", 0.75, 0.25, 0.2642], ["Si", 0.5, 0.5, 0.2642], ["Si", 0.75, 0.75, 0.2642], ["Si", 0.125, 0.375, 0.2201], ["Si", 0.375, 0.125, 0.2201], ["Si", 0.125, 0.875, 0.2201], ["Si", 0.375, 0.625, 0.2201], ["Si", 0.625, 0.375, 0.2201], ["Si", 0.875, 0.125, 0.2201], ["Si", 0.625, 0.875, 0.2201], ["Si", 0.875, 0.625, 0.2201], ["Si", 0.0, 0.25, 0.1761], ["Si", 0.25, 0.0, 0.1761], ["Si", 0.0, 0.75, 0.1761], ["Si", 0.25, 0.5, 0.1761], ["Si", 0.5, 0.25, 0.1761], ["Si", 0.75, 0.0, 0.1761], ["Si", 0.5, 0.75, 0.1761], ["Si", 0.75, 0.5, 0.1761], ["Si", 0.125, 0.125, 0.1321], ["Si", 0.375, 0.375, 0.1321], ["Si", 0.125, 0.625, 0.1321], ["Si", 0.375, 0.875, 0.1321], ["Si", 0.625, 0.125, 0.1321], ["Si", 0.875, 0.375, 0.1321], ["Si", 0.625, 0.625, 0.1321], ["Si", 0.875, 0.875, 0.1321], ["Si", 0.0064, 0.9956, 0.0884], ["Si", 0.2422, 0.2571, 0.0897], ["Si", 0.9972, 0.4957, 0.0828], ["Si", 0.2468, 0.7497, 0.0885], ["Si", 0.501, 0.0017, 0.0903], ["Si", 0.7539, 0.2522, 0.0853], ["Si", 0.498, 0.5062, 0.0871], ["Si", 0.7509, 0.7395, 0.0847], ["Si", 0.1258, 0.3672, 0.0376], ["Si", 0.3718, 0.1313, 0.0516], ["Si", 0.1257, 0.8674, 0.0414], ["Si", 0.3712, 0.6361, 0.0424], ["Si", 0.6124, 0.3726, 0.0422], ["Si", 0.8983, 0.1299, 0.0435], ["Si", 0.6203, 0.8766, 0.0456], ["Si", 0.8696, 0.6107, 0.0332], ["Si", 0.0572, 0.1988, 0.9896], ["Si", 0.2565, 0.0098, 0.0068], ["Si", 0.9796, 0.7703, 0.9932], ["Si", 0.2753, 0.4825, 0.9998], ["Si", 0.4632, 0.2608, 0.0008], ["Si", 0.7798, 0.9804, 0.0115], ["Si", 0.4612, 0.8013, 0.9996], ["Si", 0.7223, 0.4803, 0.9884], ["O", 0.5479, 0.2246, 0.5358], ["O", 0.0269, 0.2243, 0.821], ["Hf", 0.4852, 0.9878, 0.837], ["N", 0.3768, 0.3624, 0.4763], ["Al", 0.757, 0.8625, 0.524], ["Al", 0.066, 0.3496, 0.7892], ["Al", 0.127, 0.1583, 0.5257], ["Al", 0.5689, 0.1231, 0.7355], ["O", 0.3618, 0.7227, 0.7168], ["O", 0.7303, 0.8003, 0.9189], ["O", 0.2011, 0.0575, 0.7248], ["O", 0.3194, 0.6294, 0.8032], ["N", 0.579, 0.4948, 0.6737], ["O", 0.8731, 0.9373, 0.8821], ["O", 0.3167, 0.5559, 0.6395], ["Al", 0.2088, 0.1238, 0.9107], ["N", 0.1798, 0.1061, 0.9718], ["Al", 0.5509, 0.445, 0.8259], ["O", 0.8483, 0.8859, 0.4623], ["O", 0.1458, 0.7235, 0.6594], ["O", 0.8271, 0.4181, 0.6518], ["Al", 0.7409, 0.2448, 0.8551], ["O", 0.2977, 0.4756, 0.7249], ["O", 0.8934, 0.7874, 0.5459], ["Al", 0.6326, 0.1161, 0.5075], ["O", 0.9706, 0.9443, 0.601], ["O", 0.6056, 0.3077, 0.841], ["O", 0.0975, 0.5191, 0.7696], ["Al", 0.1604, 0.6061, 0.8121], ["O", 0.2749, 0.5637, 0.557], ["O", 0.8796, 0.3707, 0.4503], ["O", 0.0729, 0.3186, 0.7294], ["N", 0.3485, 0.9076, 0.7971], ["O", 0.666, 0.5596, 0.9483], ["Al", 0.9317, 0.4149, 0.5444], ["O", 0.4932, 0.7484, 0.953], ["Al", 0.6111, 0.6936, 0.9223], ["Al", 0.7348, 0.5529, 0.6728], ["Al", 0.3386, 0.0993, 0.7042], ["N", 0.013, 0.7508, 0.9396], ["N", 0.8922, 0.1667, 0.6711], ["O", 0.38, 0.9344, 0.9801], ["O", 0.8879, 0.9338, 0.7935], ["O", 0.1007, 0.0215, 0.8863], ["Al", 0.8072, 0.0212, 0.6914], ["Al", 0.736, 0.9988, 0.7926], ["Al", 0.2597, 0.7106, 0.5299], ["N", 0.7458, 0.0352, 0.5439], ["O", 0.5001, 0.5768, 0.4898], ["Al", 0.4063, 0.5957, 0.7536], ["O", 0.3761, 0.3774, 0.9858], ["Al", 0.3598, 0.3534, 0.758], ["Hf", 0.9708, 0.0618, 0.8387], ["Al", 0.4559, 0.0318, 0.9329], ["O", 0.5202, 0.9778, 0.5972], ["Hf", 0.2163, 0.8917, 0.8592], ["N", 0.4048, 0.8421, 0.4485], ["Al", 0.0396, 0.2622, 0.6764], ["O", 0.1137, 0.1523, 0.6406], ["O", 0.7455, 0.1551, 0.9017], ["O", 0.1109, 0.4071, 0.6533], ["Al", 0.6663, 0.0538, 0.599], ["Al", 0.4987, 0.7501, 0.4866], ["Al", 0.6164, 0.7154, 0.8183], ["O", 0.112, 0.8225, 0.7444], ["Al", 0.4516, 0.9647, 0.649], ["O", 0.0887, 0.7435, 0.8279], ["N", 0.4988, 0.4494, 0.7688], ["O", 0.2678, 0.2449, 0.5626], ["O", 0.5274, 0.6995, 0.8678], ["Al", 0.998, 0.8176, 0.7881], ["O", 0.7768, 0.383, 0.5551], ["Hf", 0.8165, 0.8247, 0.6132], ["Al", 0.9061, 0.5435, 0.7523], ["Al", 0.2046, 0.9468, 0.7638], ["O", 0.7645, 0.3417, 0.963], ["O", 0.1082, 0.9667, 0.8083], ["O", 0.1587, 0.505, 0.8577], ["O", 0.7591, 0.5082, 0.7291], ["N", 0.8473, 0.6732, 0.6522], ["Al", 0.507, 0.8029, 0.5866], ["O", 0.6698, 0.2183, 0.6146], ["O", 0.9071, 0.4466, 0.7984], ["O", 0.9468, 0.9286, 0.6846], ["O", 0.1972, 0.1885, 0.478], ["N", 0.4201, 0.7564, 0.538], ["O", 0.6447, 0.8776, 0.8183], ["O", 0.666, 0.7751, 0.4833], ["Al", 0.8847, 0.7778, 0.901], ["Al", 0.4514, 0.5793, 0.5508], ["Al", 0.4022, 0.3121, 0.5363], ["O", 0.4141, 0.2198, 0.731], ["Al", 0.2708, 0.3795, 0.8563], ["O", 0.5265, 0.6411, 0.5992], ["O", 0.5486, 0.0226, 0.4761], ["O", 0.6541, 0.2597, 0.7098], ["Al", 0.6796, 0.1961, 0.9514], ["O", 0.3461, 0.0939, 0.6453], ["O", 0.8326, 0.3715, 0.8754], ["Al", 0.0499, 0.9212, 0.5511], ["O", 0.8916, 0.6432, 0.8686], ["O", 0.6791, 0.5614, 0.8268], ["Al", 0.3061, 0.7081, 0.663], ["N", 0.9766, 0.5325, 0.5022], ["O", 0.981, 0.4824, 0.9379], ["O", 0.988, 0.2284, 0.944], ["N", 0.0196, 0.5319, 0.5869], ["N", 0.7298, 0.9636, 0.6435], ["Al", 0.991, 0.0447, 0.6445], ["O", 0.5609, 0.0905, 0.7928], ["O", 0.5754, 0.9809, 0.8972], ["O", 0.8731, 0.8768, 0.9936], ["N", 0.3422, 0.0172, 0.8875], ["O", 0.4126, 0.4735, 0.8593], ["O", 0.3946, 0.8185, 0.6346], ["Al", 0.9993, 0.6545, 0.5421], ["O", 0.7154, 0.0305, 0.7367], ["Al", 0.1874, 0.5131, 0.6043], ["O", 0.1684, 0.0366, 0.5643], ["O", 0.2228, 0.69, 0.4762], ["O", 0.9128, 0.7059, 0.7568], ["O", 0.7285, 0.0399, 0.9658], ["Al", 0.1391, 0.4663, 0.7134], ["O", 0.2401, 0.2687, 0.8927], ["Al", 0.2402, 0.1327, 0.6039], ["O", 0.2666, 0.7261, 0.8845], ["O", 0.7945, 0.1273, 0.8213], ["O", 0.2477, 0.3385, 0.8], ["Al", 0.9529, 0.5219, 0.6419], ["Al", 0.3775, 0.635, 0.8591], ["Al", 0.8999, 0.3523, 0.9276], ["O", 0.1202, 0.7728, 0.5488], ["O", 0.2268, 0.5506, 0.9562], ["O", 0.5293, 0.7154, 0.7697], ["Al", 0.7356, 0.9761, 0.9104], ["N", 0.5145, 0.1767, 0.9579], ["N", 0.4843, 0.4205, 0.5749], ["Al", 0.4419, 0.8443, 0.7471], ["Al", 0.4785, 0.5108, 0.6288], ["Al", 0.8748, 0.1353, 0.5215], ["O", 0.6735, 0.8081, 0.5715], ["Hf", 0.0982, 0.5967, 0.9156], ["Al", 0.7567, 0.2699, 0.6616], ["N", 0.0022, 0.0277, 0.5035], ["O", 0.9869, 0.2505, 0.5393], ["Hf", 0.0036, 0.7523, 0.6968], ["N", 0.4697, 0.984, 0.7093], ["Al", 0.8321, 0.5109, 0.8447], ["Al", 0.6135, 0.4197, 0.7254], ["O", 0.9993, 0.5521, 0.6999], ["O", 0.7604, 0.1937, 0.4825], ["Al", 0.6336, 0.331, 0.5714]]}, "definitions": "The barrier for holes is the channel's valence edge less the insulator's, and that for electrons is the insulator's conduction edge less the channel's. By our own rule, the glass's valence edge passes over one filled level for every 20 anions, which in oxides usually puts it 0.2 to 0.7 eV under the highest, and with nitrogen can put it further. Its conduction edge passes over up to as many empty levels that are spread over fewer than ten atoms.", "run_times": ["r²SCAN and HSE06 on the channel's crystal in our DFT code (8 atoms): 26 s on 16 vCPUs (Intel Xeon).", "melt, quench and vibrations of the glass with PET-MAD, 6 runs (123 atoms): 1,410 to 1,506 s each on 4 vCPUs (Intel Xeon).", "r²SCAN relaxation of the glass in our DFT code, 6 runs (123 atoms): 145 to 904 s each on 16 vCPUs (AMD EPYC, Intel Xeon).", "levels of the glass in our DFT code, once with HSE06 and twice with dielectric-dependent PBE0, 6 runs (123 atoms): 229 to 490 s each on 16 vCPUs (AMD EPYC, Intel Xeon).", "melt and quench of the insulator on the channel with PET-MAD, 10 runs (240 atoms): 1,121 to 1,527 s each on 16 vCPUs (AMD EPYC).", "r²SCAN relaxation of the stack in our DFT code, 10 runs (240 atoms): 83 to 247 s each on 16 vCPUs (AMD EPYC, Intel Xeon)."]}